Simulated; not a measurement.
{"formula": "Hf3Zr3AlSb2", "space_group": "P-62m", "property": "plasma frequency and Fermi velocity", "method": {"name": "r²SCAN", "program": "The DFT code and BoltzTraP2 26.3.1", "known_error": "In our tests on 28 metals, its plasma frequencies missed the measured ones by 13% in the median and were mostly too high, most of all in the magnets Fe and FeSn, at 1.7 and 2.6 times the measured."}, "notes": ["BoltzTraP2 interpolated the bands from 108 irreducible k-points. The sums over the Fermi surface are at 300 K, without spin–orbit coupling. The plasma frequency is Drude's, unscreened. All electrons are taken to have one mean free path λ, which isn't calculated. Correlations that make electrons heavier are left out."], "values": {"plasma_frequency_eV": 2.12, "rms_fermi_velocity_1e5_m_per_s": 3.8, "resistivity_times_mean_free_path_1e-16_ohm_m2": 42.4, "lowest_plasma_frequency_eV": 1.47, "highest_plasma_frequency_eV": 3.02, "resistivity_times_mean_free_path_along_best_axis_1e-16_ohm_m2": 21.1, "resistivity_times_mean_free_path_along_worst_axis_1e-16_ohm_m2": 85.8}, "structure": {"cell": {"a": 7.59, "c": 3.94}, "sites": [["Hf", "3f", 0.3985, 0, 0], ["Zr", "3g", 0.7542, 0, 0.5], ["Al", "1a", 0, 0, 0], ["Sb", "2d", "1/3", "2/3", 0.5]], "relaxed_in": "r²SCAN", "starting_structure": "a calculated one from the Open Quantum Materials Database"}, "ground_state": {"method": "r²SCAN", "program": "dft", "energy_above_hull_meV_per_atom": 95, "magnetic_order": "none"}, "notes_on_the_results": {"notes": ["The plasma frequency is 1.47 eV in the ab plane and 3.02 along c, with a root mean square of 2.12. On their own k-mesh, these sums have 0.26 states per eV and atom at the Fermi level.", "The resistivity times λ is 85.8 × 10⁻¹⁶ Ω m² in the ab plane and 21.1 along c, with a harmonic mean of 42.4.", "The remaining notes are on the crystal's structure and ground state.", "The crystal lies 95 meV per atom above another structure of this formula, one from OQMD in space group P-62m too but with its atoms arranged differently."]}, "run_times": {"this_property": ["r²SCAN single point with band energies, 2 runs (9 atoms, 270 k-points): 15 s (bands at 49 k-points) and 22 s (bands at 108 k-points) on 4 vCPUs (AMD EPYC).", "r²SCAN single point with band energies (9 atoms, 270 k-points, bands at 320 k-points): 46 s on 16 vCPUs (Intel Xeon).", "BoltzTraP2, band interpolation and Boltzmann transport, 2 runs (9 atoms, 5 bands): 2 s (49 irreducible k-points) and 2 s (108 irreducible k-points) on 4 vCPUs (AMD EPYC).", "Together these used 15 vCPU-minutes."]}}